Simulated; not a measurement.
{"formula": "Ca2Hf7O16", "space_group": "R-3", "property": "point defect", "of": {"defect": "Hf on Ca's site"}, "method": {"name": "r²SCAN supercell at one k-point, searched from several starting structures in PBEsol, relaxed in VASP, given its energies by single points in our DFT code, corrected for its size, and set against HSE06's band edges", "program": "VASP 6.6.1 for the supercells' structures, with our DFT code for their energies, our DFT code for the band edges and the permittivity, and pydefect 0.10.1 for the correction", "known_error": "This sort of defect wasn't checked systematically, but donors' levels deeper than 0.1 eV were 0.4 eV from measured ones on average, and anion vacancies' 0.6 eV; formation energies were 0.5 eV off for Schottky and Frenkel pairs, nearly all in halides, and a like calculation of neutral oxygen vacancies was 0.8 eV off. All those tests but the oxygen vacancies' had VASP's energies for the supercells, and not our DFT code's. The cells weren't relaxed again in our DFT code, which would usually change the energies only slightly."}, "notes": ["Charges from +2 to 0 were calculated, in a supercell of 75 atoms whose images lie 9.5 Å apart. There, at one mean-value k-point, away from Γ, VASP relaxed eleven defect structures with PBEsol, and then, with r²SCAN, the best at each charge that the defect held. A relaxation stops, often at its first step in the second functional, once it is predicted to gain under 4 meV more in the first or 8 meV in the second, and that gain is counted. One that runs out of steps may have up to 50 meV left. The size correction (after Kumagai and Oba) uses a static permittivity of 18.3 to 18.9 by axis.", "Each charge's spin was chosen at a k-point that splits degenerate levels, and in PBEsol unless another came close there, so a higher one may be the true one. Only the nearest neighbours are listed, so longer bonds may be left out. HSE06 often makes so wide a gap too narrow, by a few tenths of an eV or, in the widest, by over 2 eV, so levels may lie further from one edge or both than is given, and one just inside the true gap may be missed. The edges' error also passes into the formation energies of charged states, and of those with a shallow or localised carrier.", "The remaining notes are on the crystal's structure and ground state.", "The gap in r²SCAN is typically 20 to 30% too narrow, by our tests."], "caution": "Some of these results are doubtful; see the notes after them.", "values": {"host_band_gap_eV": 5.98, "stable_charges": null, "transition_levels": [{"charges": "+2/+1", "above_valence_band_eV": null, "below_conduction_band_eV": null}], "formation_energy_with_fermi_level_at_valence_band_top_eV": {"+2": -7.24, "+1": null}, "formation_energy_with_fermi_level_in_mid_gap_eV": -1.26, "growth_for_these_energies": {"favours_the_defect": "most", "chemical_potentials_from_elements_at_0_K_eV": {"Hf": -0.06, "Ca": -1.19}, "in_equilibrium_with": ["solid HfO₂ from the Materials Project", "solid CaHfO₃ from the Materials Project", "solid Hf₆O (structure by analogy)"]}, "opposite_growth": {"chemical_potentials_from_elements_at_0_K_eV": {"Hf": -9.21, "Ca": -5.76}, "in_equilibrium_with": ["O₂ gas at 1000 K and 1 bar", "solid HfO₂ from the Materials Project", "solid CaHfO₃ from the Materials Project"], "adds_to_formation_energy_eV": 4.57}}, "structure": {"cell": {"a": 6.327, "c": 26.355}, "sites": [["Ca", "6c", 0, 0, 0.3333], ["Hf", "3a", 0, 0, 0], ["Hf", "18f", 0.0016, 0.3725, 0.8859], ["O", "6c", 0, 0, 0.238], ["O", "6c", 0, 0, 0.4263], ["O", "18f", 0.0076, 0.2882, 0.9596], ["O", "18f", 0.0135, 0.2876, 0.1361]], "relaxed_in": "r²SCAN", "starting_structure": "a calculated one from the Materials Project"}, "ground_state": {"method": "r²SCAN", "program": "our DFT code", "energy_above_hull_meV_per_atom": 3, "magnetic_order": "none"}, "notes_on_the_results": {"notes": ["Aligned by the mean electrostatic potential, HSE06's valence-band top lies 0.70 eV below r²SCAN's, and its conduction-band bottom 0.42 eV above r²SCAN's, whose gap is 4.86 eV with the supercell's settings. These values leave out spin–orbit coupling, which hardly changes the ground state's gap. Unless it is said below, a deep level stays put while those edges move, so its depth changes by that edge's shift.", "The formation energies and levels are from single points in our DFT code with r²SCAN, at the same k-point, on the structures that VASP relaxed: the perfect cell's and the defect's at charges of +2, +1 and 0. The elements' energies are our DFT code's too, as the chemical potentials are. The structures, the spins, the orbitals that decide which states count and the trapped electron's binding are VASP's. So are r²SCAN's own gap and band edges above.", "The level (+2/+1) isn't settled: at a charge of +1, the search for a trapped electron found only one that has at most a quarter of its orbital on any one atom, and whose depth this method can't give. Whatever that state's energy, the charges +2 and 0 cross 4.29 eV above the valence-band top and 1.68 eV below the conduction-band bottom.", "At a charge of +2, it has 7 O at 2.17 to 2.24 Å, where Ca had 8 O at 2.45 to 2.55 Å (of which 1 O is now 3.01 Å away). At a charge of 0, it has 7 O at 2.10 to 2.43 Å, where Ca had 8 O at 2.45 to 2.55 Å (of which 1 O is now 2.74 Å away).", "These energies put the crystal 3 meV per atom above its competing phases of other formulas, which is within the functional's error, so it is taken as level with them, which narrows the chemical potentials' range or fixes them.", "Where Hf has a partly filled d or f shell, its levels are less sure, since r²SCAN misplaces such a shell. No run was made at a negative charge, since the search stops where PBEsol shows no level of the defect's own for more electrons, so such a state isn't ruled out.", "These further numbers aren't settled. A state at a charge of +1 isn't counted, since a carrier might trap itself more deeply. If it is counted, then by r²SCAN's own states, at +2, +1 and 0, the metastable (+2/+1) lies 1.56 eV below the conduction-band bottom. At a charge of +1 the search for a trapped electron found one that is bound by 1.66 eV, but only 14% of it lies on its leading atom. The distortion that traps the electron costs 1.18 eV, so that its light would peak at 3.14 eV.", "Whether a charge more negative than +1 is stable isn't known, since that turns on an energy that this method can't give.", "These numbers aren't settled, and are only for information. The charges that came out stable are +2 and 0. With the Fermi level at the valence-band top, the formation energy came out at −1.48 eV or less at a charge of +1 and 1.35 eV at 0. A bound isn't a run's energy, but that of the next charge with a weakly bound carrier added. Counted from the valence-band top, the runs put the level (+2/0) at 4.29 eV.", "O₂ is taken as no richer than at 1000 K and 1 bar, and all else is at 0 K. With the Fermi level less than 3.62 eV above the valence-band top its energy is below zero, so it would form until it had pushed the Fermi level back."]}, "run_times": {"this_property": ["Our DFT code, r²SCAN single point, 5 runs: from 12 s (25 atoms, 32 k-points) to 59 s (75 atoms, 1 k-point, spin-polarised, charged cell) on 4 vCPUs (Intel Xeon), summing to 3.0 min.", "Our DFT code, HSE06 single point with band energies (25 atoms, 25 k-points, bands at 2 k-points): 86 s on 16 vCPUs (AMD EPYC).", "Our DFT code, r²SCAN single point with band energies (25 atoms, 81 k-points, bands at 4 k-points): 24 s on 4 vCPUs (Intel Xeon 6975P-C).", "Our DFT code, r²SCAN DFPT Γ-point phonons, permittivity and Born charges with their ground state (25 atoms, 32 k-points, further k-points of its own for the field's response): 3.0 min on 4 vCPUs (AMD EPYC 9R45).", "pydefect, finite-size charge corrections, 13 runs: 2 to 4 s each on 4 vCPUs, summing to 31 s.", "Its runs, timed or not, include those on the perfect crystal, and any on an element, but not those behind its hull of competing phases."]}}